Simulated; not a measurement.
{"formula": "YRhAs", "space_group": "P2_1/m", "property": "electric field gradients and quadrupole couplings", "method": {"name": "r²SCAN", "program": "dft", "known_error": "In our tests on 74 crystals, 83 quadrupole couplings of various elements lay typically 10% from the measured ones, and within 25% four times in five, though small ones can be far off."}, "notes": ["The gradients are for atoms at rest. Vzz is the tensor's principal value of largest size. A coupling is the size of eQVzz/h, for the isotope's tabulated quadrupole moment Q (Stone, IAEA, INDC(NDS)-0833, 2021). A site's number counts its element's sites in the structure's order."], "caution": "Some of these results are doubtful; see the notes after them.", "values": {"sites": {"Y1": {"Vzz_1e21_V_per_m2": 3.89, "asymmetry": 0.93}, "Y2": {"Vzz_1e21_V_per_m2": 1.12, "asymmetry": 0.16}, "Y3": {"Vzz_1e21_V_per_m2": -2.77, "asymmetry": 0.56}, "Rh1": {"Vzz_1e21_V_per_m2": 5.59, "asymmetry": 0.41}, "Rh2": {"Vzz_1e21_V_per_m2": -4.62, "asymmetry": 0.36}, "Rh3": {"Vzz_1e21_V_per_m2": -6.56, "asymmetry": 0.12}, "As1": {"Vzz_1e21_V_per_m2": -10.2, "asymmetry": 0.29, "Vzz_axis": "at 62° to its shortest bond (to Rh)", "isotope": "75As", "quadrupole_coupling_size_MHz": 76.9, "highest_NQR_line_MHz": 39.0}, "As2": {"Vzz_1e21_V_per_m2": -9.35, "asymmetry": 0.09, "Vzz_axis": "along b", "isotope": "75As", "quadrupole_coupling_size_MHz": 70.3, "highest_NQR_line_MHz": 35.2}, "As3": {"Vzz_1e21_V_per_m2": 7.19, "asymmetry": 0.44, "Vzz_axis": "at 56° to its shortest bond (to Rh)", "isotope": "75As", "quadrupole_coupling_size_MHz": 54.1, "highest_NQR_line_MHz": 27.9}}}, "structure": {"cell": {"a": 6.886, "b": 4.022, "c": 11.987, "beta": 91.06}, "sites": [["Y", "2e", 0.0271, 0.25, 0.2065], ["Y", "2e", 0.5274, 0.25, 0.1219], ["Y", "2e", 0.6568, 0.25, 0.4215], ["Rh", "2e", 0.1574, 0.25, 0.9559], ["Rh", "2e", 0.6391, 0.25, 0.7059], ["Rh", "2e", 0.9959, 0.25, 0.5892], ["As", "2e", 0.2251, 0.25, 0.417], ["As", "2e", 0.2687, 0.25, 0.7479], ["As", "2e", 0.7737, 0.25, 0.9256]], "relaxed_in": "r²SCAN", "starting_structure": "a calculated one from the Alexandria database"}, "ground_state": {"method": "r²SCAN", "program": "dft", "energy_above_hull_meV_per_atom": 47, "magnetic_order": "none"}, "notes_on_the_results": {"notes": ["By Löwdin's projections, As1's p orbital along the axis of Vzz holds 1.30 electrons, and the two across it 1.19 each on average; As2's p orbital along the axis of Vzz holds 1.34 electrons, and the two across it 1.25 each on average; As3's p orbital along the axis of Vzz holds 1.22 electrons, and the two across it 1.28 each on average. These counts move charge from anions to cations, so they compare only between sites with like neighbours, and to about 0.03 electron. In our tests an imbalance of under 0.2 electron followed the gradient poorly.", "At Y1, Y2, Y3, Rh1, Rh2 and Rh3, a coarser mesh of k-points may change the gradient by up to a quarter, or by 0.04 × 10²¹ V/m² where it is small.", "Where the asymmetry is near 1, Vzz's sign and axis say little.", "The remaining notes are on the crystal's structure and ground state.", "Another structure of this formula, one built by analogy with a form of CeRhAs, in space group Pnma, lies 5 meV per atom below the crystal."]}, "run_times": {"this_property": ["r²SCAN single point with electric field gradients, 2 runs (18 atoms): 37 s (252 k-points) and 51 s (560 k-points) on 16 vCPUs (Intel Xeon).", "r²SCAN single point (18 atoms, 252 k-points): 44 s on 16 vCPUs (Intel Xeon).", "Together these used 35 vCPU-minutes."]}}